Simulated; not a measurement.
{"material": "amorphous SiO₂/largely crystalline HfO₂ with an oxide layer of 50% Bi and 50% Sc, at 3.6×10¹⁴ cations/cm²", "family": "thinner and thicker dipole layers between amorphous silica and largely crystalline hafnia", "design": {"dopant": "Sc", "codopant": "Bi", "share": 50, "cations": 4}, "added_cations_1e14_per_cm2": {"Bi": 1.81, "Sc": 1.81}, "method": "Learned potentials made this structure. NEP89 quenched the two films, and PET-MAD relaxed them, and then, with every mass set to 25 u, melted the middle of the stack at 5000 K, held it at 3200 K for 4.5 ps, cooled it to 1400 K in 9 ps and then to 100 K, and relaxed it. r²SCAN at 500 eV (PAW, Γ point, dipole correction) then relaxed it for up to 12 steps, towards 0.12 eV/Å. Atoms tagged 0 stayed where the potentials put them, and those tagged 2 moved as one body. The undoped stacks' and crystalline oxides' values were calculated beforehand in the DFT code, with the same PAW files. A threshold shift is the vacuum step of a blank, which is the same stack with a layer of HfO₂, less this stack's. The blank's layer has as many cations as this one. What HSE06 adds to the blank is taken from a blank with eight. No cell was tested for whether bonds still join the silica to the hafnia.", "check_against_measurements": "At this dose the method failed its check. With La, Al and Y, mean shifts from the blank were 0.165 V off, where predicting no shift gives 0.166, though the three came out in the measured order. From the stack with no layer, which wasn't the check's zero, they were 0.05 V off. The measured values were interpolated or scaled from other doses, and the other elements and quantities are unchecked at this one. No measured shift was compared for Bi. Measured with Sc alone, in other stacks: −0.05 V for a whole film of its oxide, with fixed charge taken out (Adachi et al., ECS Transactions 11(4), 157, 2007).", "limits": "There is no silicon channel, gate metal or fixed charge, and the layer was put at the interface by hand. The potentials have no explicit long-range electrostatics. PET-MAD's energies favour large dipoles more than r²SCAN's do, so it probably exaggerates differences between layers. The slab's free faces can set its gap. The melt's height is fixed by an assumed volume for each oxide, which the added thickness mostly repeats.", "note": "This is one small glass. Its step scatters from glass to glass by 0.6 to 1.2 V, depending on the layer, so only the mean of many is a prediction. A state's shares are as the DFT code divides it among the atoms, and another division would give other shares.", "zero_of_the_shifts": "The blank only adds HfO₂ to HfO₂, which should shift nothing, yet its vacuum step lies 0.21 ± 0.05 V from that of the stack with no layer, for an unknown cause. So the zero of these shifts is unsure by about that much, and those from the blank were mostly more negative than the measured ones.", "threshold_shift_of_all_cells_V": {"mean": -0.332, "standard_error": 0.062, "cells": 126, "mean_from_the_stack_with_no_layer": -0.119}, "r2SCAN": {"vacuum_step_hafnia_less_silica_eV": -1.916, "slab_gap_eV": 3.697, "highest_filled_state_shares": {"O": 0.94, "Si": 0.01, "Hf": 0.03, "Sc": 0.02, "Bi": 0.0}, "lowest_empty_state_shares": {"O": 0.41, "Si": 0.0, "Hf": 0.43, "Sc": 0.0, "Bi": 0.15}, "threshold_shift_V": -0.075, "largest_force_left_eV_per_angstrom": 0.099, "dopants": {"Bi": {"effective_coordination_number": 3.94, "oxygen_bond_angstrom": 2.203, "share_of_its_oxygens_on_Si": 0.38, "share_of_its_oxygens_on_Hf": 0.62}, "Sc": {"effective_coordination_number": 4.27, "oxygen_bond_angstrom": 2.059, "share_of_its_oxygens_on_Si": 0.44, "share_of_its_oxygens_on_Hf": 0.67}}, "Si_O_Si_bridges": 41, "oxygens_on_one_Si": 14, "O_O_bonds": 0}, "structure_from_the_learned_potentials": {"cell_angstrom": [10.5, 10.5, 28.0], "elements": "O O O Si O Si O Si O O O Si Si O Si O Si O O Si O O O Si Si O O O Si Si O Si O Si O Si O Si O Si O O Si O Si O O O O Si O O O O O O O O O O Si O Si O Si O O O O O Si O Hf Hf O Hf O O O O O O Hf O Hf Hf O Hf O Hf O O O O O Hf Hf Hf O O Hf O Hf O O O O Hf Hf O O O Hf O O O Hf O O Hf O O O Hf O O O O O O Hf O Hf O O O Hf O O Hf O O Hf O Sc Bi Bi O O O O Sc O O", "tags": "1110100110100011111010010000001110010101011001001011010100111100100011102221121221221211112211121112121211212121221211222122212121112122121212211111111111", "positions_angstrom": [[2.52, 5.894, 9.979], [2.454, 1.848, 14.432], [4.682, 0.314, 9.893], [3.048, 6.274, 8.517], [6.567, 4.534, 12.175], [3.704, 4.766, 6.051], [3.866, 1.414, 7.562], [3.527, 10.355, 10.922], [9.92, 8.89, 17.901], [5.513, 8.206, 5.437], [7.546, 3.101, 14.88], [8.765, 9.824, 6.37], [5.03, 0.634, 8.379], [2.208, 0.648, 5.613], [10.024, 7.35, 13.489], [3.801, 9.023, 11.73], [5.636, 7.24, 9.045], [6.379, 9.407, 12.641], [8.421, 1.494, 9.923], [8.962, 6.721, 6.561], [4.865, 2.562, 13.627], [8.94, 5.704, 7.84], [10.147, 10.12, 5.525], [2.6, 4.789, 11.144], [7.987, 1.631, 8.356], [7.657, 6.452, 5.59], [0.04, 3.918, 8.998], [5.44, 9.821, 7.487], [5.764, 9.775, 5.88], [8.961, 4.293, 8.637], [9.082, 8.3, 14.586], [6.762, 8.394, 11.478], [0.769, 1.419, 9.144], [3.611, 1.467, 5.962], [2.461, 5.691, 5.448], [5.567, 5.567, 11.442], [8.666, 0.412, 7.559], [9.12, 1.614, 11.352], [1.766, 6.825, 7.695], [0.963, 10.306, 9.146], [6.324, 6.992, 7.634], [8.314, 4.471, 10.09], [3.719, 1.462, 13.487], [6.371, 1.542, 8.429], [6.106, 6.777, 6.029], [0.174, 8.455, 12.463], [8.414, 3.063, 7.707], [5.112, 5.533, 5.626], [2.266, 10.04, 10.002], [1.471, 6.856, 6.086], [6.25, 8.431, 9.93], [10.311, 9.417, 9.863], [4.819, 0.511, 5.285], [1.527, 4.99, 12.306], [8.879, 8.308, 6.966], [3.323, 1.093, 11.964], [3.632, 4.993, 7.672], [3.628, 3.132, 5.639], [8.356, 8.389, 11.258], [10.376, 2.654, 11.247], [9.742, 9.199, 11.359], [5.877, 7.068, 12.096], [1.202, 9.896, 6.032], [1.726, 8.403, 5.552], [8.828, 2.526, 14.122], [1.096, 9.805, 7.636], [4.09, 7.516, 8.715], [7.354, 10.024, 5.553], [8.275, 2.36, 12.536], [2.269, 3.364, 10.376], [0.81, 2.846, 9.905], [10.402, 6.494, 5.819], [4.162, 9.334, 22.281], [9.419, 9.329, 22.293], [5.309, 0.581, 22.715], [1.402, 9.213, 18.148], [1.507, 3.86, 19.05], [0.382, 2.329, 20.897], [9.156, 1.003, 17.701], [5.634, 5.833, 20.896], [5.305, 4.084, 22.71], [0.474, 6.596, 14.532], [4.158, 5.83, 22.28], [8.165, 2.329, 20.71], [4.616, 8.647, 13.484], [1.5, 0.581, 21.179], [7.033, 4.305, 19.085], [9.441, 10.011, 15.85], [7.142, 5.855, 14.296], [5.654, 4.852, 17.47], [0.385, 9.331, 20.898], [8.16, 5.833, 20.71], [2.856, 8.967, 16.796], [9.266, 1.108, 14.743], [3.348, 7.284, 14.076], [1.494, 7.58, 21.175], [7.577, 2.374, 18.344], [2.744, 0.516, 15.949], [7.312, 7.646, 19.074], [2.868, 0.586, 22.654], [6.032, 4.117, 14.197], [0.062, 7.575, 22.708], [2.69, 5.704, 18.482], [5.304, 7.581, 22.712], [3.972, 1.013, 17.406], [6.922, 0.557, 19.072], [8.123, 0.581, 22.672], [7.304, 7.357, 15.441], [4.159, 2.33, 22.283], [4.075, 4.038, 18.534], [2.908, 5.827, 20.692], [9.28, 3.582, 18.041], [1.496, 4.079, 21.176], [2.913, 9.342, 20.693], [0.854, 10.324, 16.328], [5.64, 9.334, 20.902], [0.222, 2.26, 18.235], [2.158, 5.857, 16.643], [2.865, 4.082, 22.649], [9.416, 2.327, 22.293], [0.38, 5.828, 20.893], [5.507, 8.058, 15.315], [8.119, 7.582, 22.666], [6.75, 4.082, 21.192], [0.062, 4.078, 22.711], [4.109, 4.931, 11.782], [2.912, 2.329, 20.692], [4.43, 6.482, 17.905], [2.866, 7.583, 22.644], [6.211, 2.904, 17.136], [8.04, 9.406, 18.567], [4.028, 10.486, 14.307], [9.414, 5.827, 22.292], [1.762, 2.294, 17.017], [8.118, 4.08, 22.666], [8.168, 9.339, 20.71], [3.168, 2.324, 18.564], [0.066, 0.578, 22.713], [4.911, 4.99, 15.621], [6.754, 0.582, 21.196], [1.462, 0.651, 19.034], [5.639, 2.331, 20.902], [6.749, 7.582, 21.193], [1.63, 7.436, 19.04], [3.67, 7.119, 15.978], [1.352, 4.724, 14.392], [8.73, 5.84, 18.598], [7.337, 6.023, 16.971], [7.692, 9.297, 16.584], [5.735, 5.82, 9.861], [9.521, 0.192, 11.951], [8.697, 4.578, 11.998], [9.235, 6.3, 12.579], [9.907, 3.719, 13.903]]}, "structure_after_r2SCAN": {"cell_angstrom": [10.5, 10.5, 28.0], "elements": "O O O Si O Si O Si O O O Si Si O Si O Si O O Si O O O Si Si O O O Si Si O Si O Si O Si O Si O Si O O Si O Si O O O O Si O O O O O O O O O O Si O Si O Si O O O O O Si O Hf Hf O Hf O O O O O O Hf O Hf Hf O Hf O Hf O O O O O Hf Hf Hf O O Hf O Hf O O O O Hf Hf O O O Hf O O O Hf O O Hf O O O Hf O O O O O O Hf O Hf O O O Hf O O Hf O O Hf O Sc Bi Bi O O O O Sc O O", "tags": "1110100110100011111010010000001110010101011001001011010100111100100011102221121221221211112211121112121211212121221211222122212121112122121212211111111111", "positions_angstrom": [[2.526, 5.85, 9.974], [2.393, 1.564, 14.5], [4.673, 0.271, 9.893], [3.048, 6.274, 8.517], [6.526, 4.325, 12.098], [3.704, 4.766, 6.051], [3.866, 1.414, 7.562], [3.536, 10.209, 10.903], [9.821, 8.508, 17.985], [5.513, 8.206, 5.437], [7.456, 2.909, 14.877], [8.765, 9.824, 6.37], [5.03, 0.634, 8.379], [2.208, 0.648, 5.613], [9.982, 7.191, 13.522], [3.841, 8.861, 11.694], [5.63, 7.189, 9.049], [6.357, 9.187, 12.752], [8.406, 1.444, 9.929], [8.962, 6.721, 6.561], [4.8, 2.271, 13.643], [8.94, 5.704, 7.84], [10.147, 10.12, 5.525], [2.573, 4.729, 11.125], [7.987, 1.631, 8.356], [7.657, 6.452, 5.59], [0.04, 3.918, 8.998], [5.44, 9.821, 7.487], [5.764, 9.775, 5.88], [8.961, 4.293, 8.637], [9.001, 8.072, 14.617], [6.76, 8.247, 11.532], [0.712, 1.339, 9.248], [3.611, 1.467, 5.962], [2.461, 5.691, 5.448], [5.559, 5.407, 11.386], [8.666, 0.412, 7.559], [9.118, 1.521, 11.352], [1.766, 6.825, 7.695], [0.953, 10.225, 9.166], [6.324, 6.992, 7.634], [8.302, 4.454, 10.084], [3.638, 1.181, 13.53], [6.371, 1.542, 8.429], [6.106, 6.777, 6.029], [0.141, 8.319, 12.515], [8.414, 3.063, 7.707], [5.112, 5.533, 5.626], [2.279, 9.921, 9.973], [1.471, 6.856, 6.086], [6.255, 8.336, 9.984], [10.329, 9.284, 9.875], [4.819, 0.511, 5.285], [1.484, 4.922, 12.276], [8.879, 8.308, 6.966], [3.232, 0.879, 11.998], [3.632, 4.993, 7.672], [3.628, 3.132, 5.639], [8.354, 8.309, 11.314], [10.294, 2.667, 11.258], [9.76, 9.086, 11.378], [5.887, 6.882, 12.088], [1.202, 9.896, 6.032], [1.726, 8.403, 5.552], [8.774, 2.343, 14.165], [1.096, 9.805, 7.636], [4.09, 7.516, 8.715], [7.354, 10.024, 5.553], [8.244, 2.187, 12.566], [2.234, 3.299, 10.373], [0.762, 2.815, 9.916], [10.402, 6.494, 5.819], [4.121, 8.915, 22.337], [9.378, 8.91, 22.349], [5.268, 0.162, 22.771], [1.31, 8.806, 18.17], [1.459, 3.452, 19.106], [0.342, 1.91, 20.953], [9.088, 0.62, 17.742], [5.593, 5.414, 20.952], [5.264, 3.665, 22.766], [0.463, 6.443, 14.551], [4.117, 5.412, 22.337], [8.124, 1.91, 20.766], [4.558, 8.364, 13.468], [1.459, 0.162, 21.235], [6.944, 3.922, 19.118], [9.318, 9.794, 15.91], [7.036, 5.616, 14.26], [5.592, 4.444, 17.434], [0.345, 8.912, 20.954], [8.119, 5.414, 20.766], [2.765, 8.598, 16.822], [9.189, 0.922, 14.821], [3.321, 6.967, 14.084], [1.454, 7.161, 21.231], [7.5, 1.973, 18.397], [2.632, 0.171, 15.968], [7.236, 7.221, 19.121], [2.828, 0.167, 22.71], [5.957, 3.864, 14.099], [0.021, 7.156, 22.764], [2.651, 5.318, 18.503], [5.264, 7.162, 22.768], [3.875, 0.613, 17.434], [6.866, 0.157, 19.141], [8.082, 0.162, 22.728], [7.236, 7.068, 15.45], [4.118, 1.912, 22.339], [4.0, 3.63, 18.484], [2.867, 5.408, 20.748], [9.205, 3.184, 18.123], [1.455, 3.66, 21.232], [2.873, 8.923, 20.749], [0.749, 9.931, 16.343], [5.599, 8.915, 20.958], [0.158, 1.879, 18.338], [2.115, 5.514, 16.671], [2.824, 3.663, 22.705], [9.376, 1.908, 22.349], [0.339, 5.409, 20.949], [5.442, 7.769, 15.326], [8.079, 7.163, 22.722], [6.709, 3.663, 21.248], [0.021, 3.659, 22.767], [4.087, 4.821, 11.763], [2.871, 1.91, 20.748], [4.39, 6.082, 17.927], [2.825, 7.164, 22.7], [6.164, 2.482, 17.168], [7.944, 8.991, 18.61], [3.924, 10.179, 14.311], [9.373, 5.408, 22.348], [1.667, 1.887, 17.083], [8.078, 3.661, 22.722], [8.128, 8.92, 20.767], [3.1, 1.919, 18.603], [0.025, 0.159, 22.769], [4.86, 4.632, 15.602], [6.713, 0.163, 21.252], [1.384, 0.232, 19.089], [5.598, 1.912, 20.958], [6.708, 7.163, 21.249], [1.586, 7.044, 19.087], [3.629, 6.818, 16.006], [1.331, 4.566, 14.352], [8.624, 5.443, 18.609], [7.263, 5.663, 16.956], [7.606, 8.959, 16.643], [5.691, 5.736, 9.816], [9.611, 0.114, 11.922], [8.686, 4.417, 11.993], [9.197, 6.14, 12.615], [9.86, 3.535, 13.984]]}, "run_times": ["melt and quench of 2 cells with the learned potential PET-MAD, 64 runs (154 atoms): 2,175 to 4,203 s each on 4 vCPUs (AMD EPYC, Intel Xeon).", "r²SCAN relaxation, 128 runs (154 atoms): 75 to 1,168 s each on 16 vCPUs (AMD EPYC, Intel Xeon).", "HSE06 single point, 4 runs (154 atoms): 345 to 671 s each on 16 vCPUs (AMD EPYC, Intel Xeon)."]}